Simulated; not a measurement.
{"formula": "Ti5ZnGa4", "space_group": "P4/mmm", "property": "plasma frequency and Fermi velocity", "method": {"name": "r²SCAN", "program": "The DFT code and BoltzTraP2 26.3.1", "known_error": "In our tests on 28 metals, its plasma frequencies missed the measured ones by 13% in the median and were mostly too high, most of all in the magnets Fe and FeSn, at 1.7 and 2.6 times the measured."}, "notes": ["BoltzTraP2 interpolated the bands from 1300 irreducible k-points. The sums over the Fermi surface are at 300 K, without spin–orbit coupling. The plasma frequency is Drude's, unscreened. All electrons are taken to have one mean free path λ, which isn't calculated. Correlations that make electrons heavier are left out.", "These are the figures of the magnetic order that is given, and can change much with that order.", "The remaining notes are on the crystal's structure and ground state.", "A non-collinear magnetic order, of which none was calculated, may be lower.", "r²SCAN can give a metal moments that are too large, or that the real one lacks, and can choose the wrong order."], "caution": "The crystal's structure or ground state is in some doubt; see the notes after the results.", "structure": {"cell": {"a": 2.796, "c": 19.777}, "sites": [["Ti", "1a", 0, 0, 0], ["Ti", "2g", 0, 0, 0.1999], ["Ti", "2g", 0, 0, 0.4009], ["Zn", "1d", 0.5, 0.5, 0.5], ["Ga", "2h", 0.5, 0.5, 0.1], ["Ga", "2h", 0.5, 0.5, 0.2999]], "relaxed_in": "r²SCAN", "starting_structure": "a calculated one from the Alexandria database"}, "values": {"plasma_frequency_eV": 3.99, "rms_fermi_velocity_1e5_m_per_s": 4.33, "resistivity_times_mean_free_path_1e-16_ohm_m2": 14.2, "lowest_plasma_frequency_eV": 2.58, "highest_plasma_frequency_eV": 4.53, "resistivity_times_mean_free_path_along_best_axis_1e-16_ohm_m2": 10.9, "resistivity_times_mean_free_path_along_worst_axis_1e-16_ohm_m2": 36.0}, "ground_state": {"method": "r²SCAN", "program": "dft", "energy_above_hull_meV_per_atom": 15, "magnetic_order": "antiferromagnetic", "kind_of_order_is_decided_in_this_method": false}, "notes_on_the_results": {"notes": ["The plasma frequency is 4.53 eV in the ab plane and 2.58 along c, with a root mean square of 3.99. On their own k-mesh, these sums have 0.50 states per eV and atom at the Fermi level.", "The resistivity times λ is 10.9 × 10⁻¹⁶ Ω m² in the ab plane and 36.0 along c, with a harmonic mean of 14.2.", "The remaining notes are on the crystal's structure and ground state.", "The magnetic order is undecided, since the lowest states are too close to rank with confidence."]}, "run_times": {"this_property": ["r²SCAN single point with band energies, 18 runs (20 atoms, 512 k-points, spin-polarised): from 43 s (bands at 49 k-points) to 2.6 min (bands at 551 k-points) on 16 vCPUs, summing to 30 min.", "BoltzTraP2, band interpolation and Boltzmann transport, 5 runs (20 atoms): from 9 s (32 bands, 49 irreducible k-points) to 28 s (34 bands, 1,300 irreducible k-points) on 4 vCPUs, summing to 71 s.", "Together these used 8.1 vCPU-hours."]}}